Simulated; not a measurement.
{"formula": "Ti8PdSn2", "space_group": "C2/m", "property": "electric field gradients and quadrupole couplings", "method": {"name": "r²SCAN", "program": "our DFT code", "known_error": "In our tests on 74 crystals, none a known magnet or with a U, 83 quadrupole couplings lay typically 10% from the measured ones, but small ones can be far off, and in four salts with nearly degenerate d orbitals Fe's Mössbauer splittings were mostly 1.6 to 3 times too large."}, "notes": ["The gradients are for atoms at rest. Vzz is the tensor's principal value of largest size. A coupling is the size of eQVzz/h, for the isotope's tabulated quadrupole moment Q (Stone, IAEA, INDC(NDS)-0833, 2021). A site's number counts its element's sites in the structure's order.", "Spin–orbit coupling is left out, which can move the gradients at and beside Sn. In our tests it moved some heavy elements' by next to nothing, and Bi's in Bi₂Se₃ by over half.", "The gradient at Pd is what is left of large parts that cancel. In our repeats of gradients over 0.3 × 10²¹ V/m² that passed our other checks, our DFT code's and VASP's sizes differed by over a quarter at 3 of 36 sites of Pd and 12 of 55 of Pt.", "The gradients are those of the magnetic state, whose order, uneven filling of the orbitals or slight distortion can give a site a gradient or an asymmetry that the structure's symmetry forbids. Where it makes a site's atoms differ, the largest is given. An NQR line leaves out the hyperfine field of that order, which would split it.", "The remaining notes are on the crystal's structure and ground state.", "r²SCAN can give a metal moments that are too large, or that the real one lacks, and can choose the wrong order."], "caution": "Some of these results are doubtful; see the notes after them.", "structure": {"cell": {"a": 15.427, "b": 4.663, "c": 5.407, "beta": 91.94}, "sites": [["Ti", "4i", 0.0852, 0, 0.5596], ["Ti", "4i", 0.1654, 0, 0.119], ["Ti", "4i", 0.2672, 0, 0.6602], ["Ti", "4i", 0.4559, 0, 0.7196], ["Pd", "2a", 0, 0, 0], ["Sn", "4i", 0.3511, 0, 0.19]], "relaxed_in": "r²SCAN", "starting_structure": "a calculated one from the Alexandria database"}, "values": {"sites": {"Ti1": {"Vzz_1e21_V_per_m2": 0.47, "asymmetry": 0.61, "Vzz_axis": "towards a neighbouring Ti", "isotope": "49Ti", "quadrupole_coupling_size_MHz": 2.82, "highest_NQR_line_MHz": 0.582}, "Ti2": {"Vzz_1e21_V_per_m2": -2.51, "asymmetry": 0.89, "Vzz_axis": "at 88° to its shortest bond (to Pd)", "isotope": "49Ti", "quadrupole_coupling_size_MHz": 15.0, "highest_NQR_line_MHz": 2.93}, "Ti3": {"Vzz_1e21_V_per_m2": -1.52, "asymmetry": 0.74, "Vzz_axis": "towards a neighbouring Ti", "isotope": "49Ti", "quadrupole_coupling_size_MHz": 9.11, "highest_NQR_line_MHz": 1.84}, "Ti4": {"Vzz_1e21_V_per_m2": 3.45, "asymmetry": 0.39, "Vzz_axis": "at 64° to its shortest bond (to Ti)", "isotope": "49Ti", "quadrupole_coupling_size_MHz": 20.6, "highest_NQR_line_MHz": 4.35}, "Pd": {"Vzz_1e21_V_per_m2": 12.6, "asymmetry": 0.65, "isotope": "105Pd", "quadrupole_coupling_size_MHz": 200, "highest_NQR_line_MHz": 56.2}, "Sn": {"Vzz_1e21_V_per_m2": -2.6, "asymmetry": 0.97}}}, "ground_state": {"method": "r²SCAN", "program": "our DFT code", "energy_above_hull_meV_per_atom": 64, "magnetic_order": "antiferromagnetic"}, "notes_on_the_results": {"notes": ["At Pd and Sn, a coarser mesh of k-points may change the gradient by up to a quarter, or by 0.04 × 10²¹ V/m² where it is small.", "Where the asymmetry is near 1, Vzz's sign and axis say little.", "The remaining notes are on the crystal's structure and ground state.", "Against the structure on which the magnetic orders were first compared, the lowest one's relaxation strains the crystal by up to 1.4% and shifts atoms by up to 0.06 Å."]}, "run_times": {"this_property": ["Our DFT code, r²SCAN single point with electric field gradients, 2 runs (11 atoms, spin-polarised): 1.8 min (480 k-points) and 4.4 min (972 k-points) on 16 vCPUs (AMD EPYC)."]}}